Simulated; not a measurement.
{"series": "Ions by the loss of Cp from MCp(CO)(py), in the gas", "what_changes": "the central atom, M", "about": "These values are gathered from the members' own records, and the series may have further members that aren't given here. A pair of members is compared in the methods that have both. The methods disagree on it if two put it in opposite orders, each by more than any stated margin, and it's otherwise too close to tell if one is within that margin. Signs are counted likewise. A percentage is null where the mean size is within the margin. Agreement between methods doesn't show that they're right.", "quantities": [{"quantity": "the threshold at 0 K of dissociative attachment, with the electron on what is lost, in eV", "methods_and_checks": ["A threshold is the least energy that an electron has to bring for the parts at rest, with no barrier or resonance calculated, and a negative one means that the step gives out energy. Single points in PySCF, in a triple-zeta basis with diffuse functions (quadruple zeta for CCSD(T)), on ωB97X-D3(BJ) structures, with a shared spin–orbit shift and, unless the value is vertical, zero-point energy. A member may never have been made. Each ion has the lowest form that any start reached. Other isomers weren't searched for, and may lie lower. Thresholds of attachment aren't checked against measurements."], "members": [{"member": "e⁻ + CoCp(CO)(py) → Co(CO)(py) + Cp⁻", "note": "The methods disagree on the spin of CoCp(CO)(py): the singlet is lower in r²SCAN-D4 and B2GP-PLYP-D3(BJ), by up to 1.44 eV. The relaxed CoCp(CO)(py) is taken as the triplet in every method. In the reference determinant of B2GP-PLYP-D3(BJ), CoCp(CO)(py) is a mixture of spins (⟨S²⟩ is 2.53, against 2.00 for a pure triplet), which makes B2GP-PLYP-D3(BJ) less sure. Its own record has more doubts.", "ωB97M-V": 1.12, "PBE0-D3(BJ)": 1.08, "r²SCAN-D4": 0.97, "B2GP-PLYP-D3(BJ)": 0.93}, {"member": "e⁻ + RhCp(CO)(py) → Rh(CO)(py) + Cp⁻", "note": "In PBE0-D3(BJ), Rh(CO)(py) slid away from the electronic state that it started in.", "ωB97M-V": 1.19, "PBE0-D3(BJ)": 1.22, "r²SCAN-D4": 1.38, "B2GP-PLYP-D3(BJ)": 1.4}, {"member": "e⁻ + IrCp(CO)(py) → Ir(CO)(py) + Cp⁻", "ωB97M-V": 1.29, "PBE0-D3(BJ)": 1.38, "r²SCAN-D4": 1.36, "B2GP-PLYP-D3(BJ)": 1.46}], "agreement": {"margin": 0.05, "all methods": {"on_each_member's_sign": {"agree": 3, "disagree": 0}, "on_each_pair's_order": {"agree": 2, "disagree": 0, "too_close_to_tell": 1}}, "PBE0-D3(BJ) against ωB97M-V": {"on_each_member's_sign": {"agree": 3, "disagree": 0}, "on_each_pair's_order": {"agree": 3, "disagree": 0}, "mean_difference": 0.0267, "mean_absolute_difference_as_percent_of_the_mean_size": 4.4, "mean_absolute_difference_in_changes_between_members_as_percent_of_their_mean_size": 76.5}, "r²SCAN-D4 against ωB97M-V": {"on_each_member's_sign": {"agree": 3, "disagree": 0}, "on_each_pair's_order": {"agree": 2, "disagree": 0, "too_close_to_tell": 1}, "mean_difference": 0.0367, "mean_absolute_difference_as_percent_of_the_mean_size": 11.4, "mean_absolute_difference_in_changes_between_members_as_percent_of_their_mean_size": 200.0}, "B2GP-PLYP-D3(BJ) against ωB97M-V": {"on_each_member's_sign": {"agree": 3, "disagree": 0}, "on_each_pair's_order": {"agree": 3, "disagree": 0}, "mean_difference": 0.0633, "mean_absolute_difference_as_percent_of_the_mean_size": 15.8, "mean_absolute_difference_in_changes_between_members_as_percent_of_their_mean_size": 235.3}}}, {"quantity": "the threshold at 0 K of dissociative ionisation, in eV", "methods_and_checks": ["A threshold is the least energy that an electron has to bring for the parts at rest, with no barrier or resonance calculated, and a negative one means that the step gives out energy. Single points in PySCF, in a triple-zeta basis with diffuse functions (quadruple zeta for CCSD(T)), on ωB97X-D3(BJ) structures, with a shared spin–orbit shift and, unless the value is vertical, zero-point energy. A member may never have been made. Each ion has the lowest form that any start reached. Other isomers weren't searched for, and may lie lower. The check that follows covers only the members that are marked as within it. On 16 measured thresholds of dissociative ionisation (of halomethanes, three hydrides and three carbonyls), ωB97M-V is off by a mean of 0.25 eV (2.1%), which passes the limit of 3% that was set beforehand, as do its trends."], "members": [{"member": "e⁻ + CoCp(CO)(py) → Co(CO)(py)⁺ + Cp + 2 e⁻", "note": "The methods disagree on the spin of CoCp(CO)(py): the singlet is lower in r²SCAN-D4 and B2GP-PLYP-D3(BJ), by up to 1.44 eV. The relaxed CoCp(CO)(py) is taken as the triplet in every method. The double hybrid lies 0.65 eV outside the other functionals' range for this value. Either side may be wrong, as where one determinant describes a species badly. Its own record has more doubts.", "ωB97M-V": 8.28, "PBE0-D3(BJ)": 8.28, "r²SCAN-D4": 8.57, "B2GP-PLYP-D3(BJ)": 7.63}, {"member": "e⁻ + RhCp(CO)(py) → Rh(CO)(py)⁺ + Cp + 2 e⁻", "note": "The singlet of Rh(CO)(py)⁺ lies too close to its triplet to be sure of its spin.", "ωB97M-V": 9.38, "PBE0-D3(BJ)": 9.44, "r²SCAN-D4": 9.7, "B2GP-PLYP-D3(BJ)": 9.98}, {"member": "e⁻ + IrCp(CO)(py) → Ir(CO)(py)⁺ + Cp + 2 e⁻", "ωB97M-V": 10.01, "PBE0-D3(BJ)": 10.13, "r²SCAN-D4": 10.22, "B2GP-PLYP-D3(BJ)": 10.57}], "agreement": {"margin": 0.05, "all methods": {"on_each_member's_sign": {"agree": 3, "disagree": 0}, "on_each_pair's_order": {"agree": 3, "disagree": 0}}, "PBE0-D3(BJ) against ωB97M-V": {"on_each_member's_sign": {"agree": 3, "disagree": 0}, "on_each_pair's_order": {"agree": 3, "disagree": 0}, "mean_difference": 0.06, "mean_absolute_difference_as_percent_of_the_mean_size": 0.7, "mean_absolute_difference_in_changes_between_members_as_percent_of_their_mean_size": 6.9}, "r²SCAN-D4 against ωB97M-V": {"on_each_member's_sign": {"agree": 3, "disagree": 0}, "on_each_pair's_order": {"agree": 3, "disagree": 0}, "mean_difference": 0.273, "mean_absolute_difference_as_percent_of_the_mean_size": 3.0, "mean_absolute_difference_in_changes_between_members_as_percent_of_their_mean_size": 6.4}, "B2GP-PLYP-D3(BJ) against ωB97M-V": {"on_each_member's_sign": {"agree": 3, "disagree": 0}, "on_each_pair's_order": {"agree": 3, "disagree": 0}, "mean_difference": 0.17, "mean_absolute_difference_as_percent_of_the_mean_size": 6.5, "mean_absolute_difference_in_changes_between_members_as_percent_of_their_mean_size": 72.3}}}, {"quantity": "the threshold at 0 K of dissociative attachment, with the electron on what remains, in eV", "methods_and_checks": ["A threshold is the least energy that an electron has to bring for the parts at rest, with no barrier or resonance calculated, and a negative one means that the step gives out energy. Single points in PySCF, in a triple-zeta basis with diffuse functions (quadruple zeta for CCSD(T)), on ωB97X-D3(BJ) structures, with a shared spin–orbit shift and, unless the value is vertical, zero-point energy. A member may never have been made. Each ion has the lowest form that any start reached. Other isomers weren't searched for, and may lie lower. Thresholds of attachment aren't checked against measurements."], "members": [{"member": "e⁻ + CoCp(CO)(py) → Co(CO)(py)⁻ + Cp", "note": "The methods disagree on the spin of CoCp(CO)(py): the singlet is lower in r²SCAN-D4 and B2GP-PLYP-D3(BJ), by up to 1.44 eV. The relaxed CoCp(CO)(py) is taken as the triplet in every method. In the reference determinant of B2GP-PLYP-D3(BJ), CoCp(CO)(py) is a mixture of spins (⟨S²⟩ is 2.53, against 2.00 for a pure triplet), which makes B2GP-PLYP-D3(BJ) less sure. Its own record has more doubts.", "ωB97M-V": 2.21, "PBE0-D3(BJ)": 2.01, "r²SCAN-D4": 1.76, "B2GP-PLYP-D3(BJ)": 1.91}, {"member": "e⁻ + RhCp(CO)(py) → Rh(CO)(py)⁻ (rearranged) + Cp", "note": "Rh(CO)(py)⁻ has 1 new Rh–C contact at a bonding distance (2.04 Å). So this value isn't comparable with an intact ion's. ωB97M-V lies 0.31 eV outside the other functionals' range for this value, so the main value is unsure. In smaller compounds of transition metals where it did so, CCSD(T) usually lay towards the others.", "ωB97M-V": 1.98, "PBE0-D3(BJ)": 1.66, "r²SCAN-D4": 1.45, "B2GP-PLYP-D3(BJ)": 1.53}, {"member": "e⁻ + IrCp(CO)(py) → Ir(CO)(py)⁻ + Cp", "note": "The triplet of Ir(CO)(py)⁻ lies too close to its singlet to be sure of its spin. In ωB97M-V, Ir(CO)(py)⁻ is a mixture of spins (⟨S²⟩ is 1.03, against 0.00 for a pure singlet), and no energy is corrected for that.", "ωB97M-V": 2.28, "PBE0-D3(BJ)": 2.18, "r²SCAN-D4": 1.83, "B2GP-PLYP-D3(BJ)": 2.54}], "agreement": {"margin": 0.05, "all methods": {"on_each_member's_sign": {"agree": 3, "disagree": 0}, "on_each_pair's_order": {"agree": 3, "disagree": 0}}, "PBE0-D3(BJ) against ωB97M-V": {"on_each_member's_sign": {"agree": 3, "disagree": 0}, "on_each_pair's_order": {"agree": 3, "disagree": 0}, "mean_difference": -0.207, "mean_absolute_difference_as_percent_of_the_mean_size": 9.6, "mean_absolute_difference_in_changes_between_members_as_percent_of_their_mean_size": 73.3}, "r²SCAN-D4 against ωB97M-V": {"on_each_member's_sign": {"agree": 3, "disagree": 0}, "on_each_pair's_order": {"agree": 3, "disagree": 0}, "mean_difference": -0.477, "mean_absolute_difference_as_percent_of_the_mean_size": 22.1, "mean_absolute_difference_in_changes_between_members_as_percent_of_their_mean_size": 26.7}, "B2GP-PLYP-D3(BJ) against ωB97M-V": {"on_each_member's_sign": {"agree": 3, "disagree": 0}, "on_each_pair's_order": {"agree": 3, "disagree": 0}, "mean_difference": -0.163, "mean_absolute_difference_as_percent_of_the_mean_size": 15.6, "mean_absolute_difference_in_changes_between_members_as_percent_of_their_mean_size": 236.7}}}]}